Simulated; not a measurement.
{"formula": "MgNb4VO12", "space_group": "P1", "property": "electric field gradients and quadrupole couplings", "method": {"name": "r²SCAN+U (U = 1 eV on V)", "program": "dft", "known_error": "In our tests on 74 crystals, none a known magnet or with a U, 83 quadrupole couplings lay typically 10% from the measured ones, but small ones can be far off, and in four salts with nearly degenerate d orbitals Fe's Mössbauer splittings were mostly 1.6 to 3 times too large."}, "notes": ["The gradients are for atoms at rest. Vzz is the tensor's principal value of largest size. A coupling is the size of eQVzz/h, for the isotope's tabulated quadrupole moment Q (Stone, IAEA, INDC(NDS)-0833, 2021). A site's number counts its element's sites in the structure's order.", "The gradients are those of the magnetic state, whose order, uneven filling of the orbitals or slight distortion can give a site a gradient or an asymmetry that the structure's symmetry forbids. Where it makes a site's atoms differ, the largest is given. An NQR line leaves out the hyperfine field of that order, which would split it.", "The remaining notes are on the crystal's structure and ground state.", "In our tests on oxides, the gap in r²SCAN with a U missed measured ones by 0.5 eV on average, and was about as often too wide as too narrow.", "r²SCAN+U can choose the wrong magnetic order, or give one to a crystal that really has none."], "caution": "Some of these results are doubtful; see the notes after them.", "values": {"sites": {"Mg": {"Vzz_1e21_V_per_m2": 0.64, "asymmetry": 0.29, "isotope": "25Mg", "quadrupole_coupling_size_MHz": 3.06, "highest_NQR_line_MHz": 0.903}, "Nb1": {"Vzz_1e21_V_per_m2": 4.31, "asymmetry": 0.34, "Vzz_axis": "at 61° to its shortest bond (to O)", "isotope": "93Nb", "quadrupole_coupling_size_MHz": 33.3, "highest_NQR_line_MHz": 5.5}, "Nb2": {"Vzz_1e21_V_per_m2": 0.88, "asymmetry": 0.66, "Vzz_axis": "at 33° to its shortest bond (to O)", "isotope": "93Nb", "quadrupole_coupling_size_MHz": 6.83, "highest_NQR_line_MHz": 1.1}, "Nb3": {"Vzz_1e21_V_per_m2": -1.1, "asymmetry": 0.27, "Vzz_axis": "at 65° to its shortest bond (to O)", "isotope": "93Nb", "quadrupole_coupling_size_MHz": 8.48, "highest_NQR_line_MHz": 1.4}, "Nb4": {"Vzz_1e21_V_per_m2": 3.72, "asymmetry": 0.4, "Vzz_axis": "at 65° to its shortest bond (to O)", "isotope": "93Nb", "quadrupole_coupling_size_MHz": 28.8, "highest_NQR_line_MHz": 4.73}, "V": {"Vzz_1e21_V_per_m2": 1.04, "asymmetry": 0.22, "isotope": "51V", "quadrupole_coupling_size_MHz": 1.3, "highest_NQR_line_MHz": 0.278}, "O1": {"Vzz_1e21_V_per_m2": 2.46, "asymmetry": 0.51, "isotope": "17O", "quadrupole_coupling_size_MHz": 1.52, "highest_NQR_line_MHz": 0.436}, "O2": {"Vzz_1e21_V_per_m2": 2.39, "asymmetry": 0.48, "isotope": "17O", "quadrupole_coupling_size_MHz": 1.48, "highest_NQR_line_MHz": 0.425}, "O3": {"Vzz_1e21_V_per_m2": -2.59, "asymmetry": 0.25, "isotope": "17O", "quadrupole_coupling_size_MHz": 1.6, "highest_NQR_line_MHz": 0.475}, "O4": {"Vzz_1e21_V_per_m2": -2.61, "asymmetry": 0.34, "isotope": "17O", "quadrupole_coupling_size_MHz": 1.61, "highest_NQR_line_MHz": 0.474}, "O5": {"Vzz_1e21_V_per_m2": -2.6, "asymmetry": 0.25, "isotope": "17O", "quadrupole_coupling_size_MHz": 1.61, "highest_NQR_line_MHz": 0.477}, "O6": {"Vzz_1e21_V_per_m2": 2.24, "asymmetry": 0.86, "isotope": "17O", "quadrupole_coupling_size_MHz": 1.39, "highest_NQR_line_MHz": 0.376}, "O7": {"Vzz_1e21_V_per_m2": -2.61, "asymmetry": 0.28, "isotope": "17O", "quadrupole_coupling_size_MHz": 1.61, "highest_NQR_line_MHz": 0.477}, "O8": {"Vzz_1e21_V_per_m2": -2.69, "asymmetry": 0.35, "isotope": "17O", "quadrupole_coupling_size_MHz": 1.66, "highest_NQR_line_MHz": 0.488}, "O9": {"Vzz_1e21_V_per_m2": 2.64, "asymmetry": 0.43, "isotope": "17O", "quadrupole_coupling_size_MHz": 1.63, "highest_NQR_line_MHz": 0.474}, "O10": {"Vzz_1e21_V_per_m2": 2.23, "asymmetry": 0.95, "isotope": "17O", "quadrupole_coupling_size_MHz": 1.38, "highest_NQR_line_MHz": 0.368}, "O11": {"Vzz_1e21_V_per_m2": 2.32, "asymmetry": 0.81, "isotope": "17O", "quadrupole_coupling_size_MHz": 1.44, "highest_NQR_line_MHz": 0.392}, "O12": {"Vzz_1e21_V_per_m2": -2.58, "asymmetry": 0.28, "isotope": "17O", "quadrupole_coupling_size_MHz": 1.6, "highest_NQR_line_MHz": 0.472}}}, "structure": {"cell": {"a": 5.225, "b": 5.56, "c": 7.637, "alpha": 85.09, "beta": 89.98, "gamma": 89.99}, "sites": [["Mg", "1a", 0.0013, 0.0003, 0.0003], ["Nb", "1a", 0.501, 0.0813, 0.7896], ["Nb", "1a", 0.5011, 0.0731, 0.2846], ["Nb", "1a", 0.9976, 0.574, 0.7896], ["Nb", "1a", 0.9985, 0.5818, 0.2924], ["V", "1a", 0.4981, 0.4876, 0.4947], ["O", "1a", 0.0873, 0.627, 0.0557], ["O", "1a", 0.1985, 0.9095, 0.7715], ["O", "1a", 0.2102, 0.317, 0.3602], ["O", "1a", 0.3143, 0.4275, 0.7385], ["O", "1a", 0.3188, 0.7931, 0.3708], ["O", "1a", 0.3619, 0.1081, 0.0562], ["O", "1a", 0.5943, 0.1249, 0.5515], ["O", "1a", 0.6899, 0.4132, 0.2656], ["O", "1a", 0.7197, 0.825, 0.8586], ["O", "1a", 0.818, 0.9309, 0.2348], ["O", "1a", 0.8202, 0.2922, 0.8763], ["O", "1a", 0.8633, 0.6095, 0.5581]], "relaxed_in": "r²SCAN+U (U = 1 eV on V)", "starting_structure": "a calculated one from the Materials Project"}, "ground_state": {"method": "r²SCAN+U", "program": "dft", "energy_above_hull_meV_per_atom": 70, "magnetic_order": "antiferromagnetic"}, "notes_on_the_results": {"notes": ["By Löwdin's projections, Nb1's d orbitals hold 3.05 electrons, and dxy + dx²−y² − (dxz + dyz)/2 − dz² is +0.09, with z along the axis of Vzz; Nb3's d orbitals hold 3.00 electrons, and dxy + dx²−y² − (dxz + dyz)/2 − dz² is −0.02, with z along the axis of Vzz; Nb4's d orbitals hold 3.05 electrons, and dxy + dx²−y² − (dxz + dyz)/2 − dz² is +0.08, with z along the axis of Vzz. These counts move charge from anions to cations, so they compare only between sites with like neighbours, and to about 0.03 electron. A positive imbalance makes Vzz more positive, but uneven p orbitals, which aren't counted, often outweigh it.", "Where the asymmetry is near 1, Vzz's sign and axis say little."]}, "run_times": {"this_property": ["r²SCAN+U single point with electric field gradients (36 atoms, 96 k-points, spin-polarised): 4.8 min on 16 vCPUs (Intel Xeon).", "r²SCAN+U single point (36 atoms, 96 k-points, spin-polarised): 4.8 min on 16 vCPUs (Intel Xeon).", "Together these used 2.6 vCPU-hours."]}}